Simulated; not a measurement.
{"formula": "CrFeB", "space_group": "Fmmm", "property": "relaxed structure and formation energy", "method": {"name": "r²SCAN", "program": "dft", "known_error": "On magnetic metals in our tests, it missed measured formation enthalpies by 0.08 eV per atom and volumes by 2% on average. Its competing phases and elements may have used any of our builds. Put on one zero, their energies agreed within 0.13 meV per atom in nine of ten, but about one magnetic run in fifty ended in another state."}, "notes": ["A learned potential took the relaxation's first steps, and DFT finished it. No distortion of lower symmetry was looked for, except any that an order of spins or orbitals brings, so the crystal may be unstable against one.", "The hull is built from a list of measured and predicted phases of these elements, in the same method. Most of those were relaxed by a learned potential and then loosely by DFT, which in a few left the potential's cell as it was.", "In our tests the cohesive energies of 22 transition metals missed by 0.4 eV per atom on average, and a compound carries its elements' errors in proportion.", "The states at the Fermi level are averaged over about 0.1 eV.", "The formation energy is relative to antiferromagnetic bcc Cr, ferromagnetic bcc Fe and α-rhombohedral B.", "r²SCAN puts the magnetic metals Cr, Fe and Co too low in energy beside many of their compounds, so one that has been made can seem unstable, most of all where that element is among its competing phases. In our tests, the formation energies of CoSb, Co₂P, Zr₂Co, HfCo₂, FeGe, FeSi and Cr₃Si lay about 0.1 to 0.2 eV per atom above measured ones, but those of Pt's alloys with Cr or Fe (CrPt₃, FePt, FePt₃ and Fe₃Pt) lay about as far below.", "r²SCAN can give a metal moments that are too large, or that the real one lacks, and can choose the wrong order."], "caution": "Some of these results are doubtful; see the notes after them.", "structure": {"cell": {"a": 4.192, "b": 7.218, "c": 7.336}, "sites": [["Cr", "8h", 0, 0.1676, 0], ["Fe", "8i", 0, 0, 0.3305], ["B", "8f", 0.25, 0.25, 0.25]], "relaxed_in": "r²SCAN", "before_relaxation": {"source": "a calculated one from the Open Quantum Materials Database", "space_group": "Fmmm", "cell": {"a": 4.156, "b": 7.014, "c": 7.321}, "sites": [["Cr", "8h", 0, 0.1582, 0], ["Fe", "8i", 0, 0, 0.3366], ["B", "8f", 0.25, 0.25, 0.25]]}}, "values": {"formation_energy_eV_per_atom": -0.165, "energy_above_hull_meV_per_atom": 118, "cohesive_energy_eV_per_atom": 4.95, "band_gap_eV": 0.0, "states_at_fermi_level_per_eV_per_atom": 0.45, "unenhanced_sommerfeld_coefficient_mJ_per_K2_per_mol_of_atoms": 1.07, "density_g_per_cm3": 7.1, "volume_Å3_per_atom": 9.25, "magnetic_order": "antiferromagnetic", "kind_of_order_is_decided_in_this_method": false, "net_moment_μB_per_formula_unit": 0.0, "dimensions_of_bonding": 3, "is_polar": false, "nearest_neighbours_Å": {"B–B": 2.1, "Fe–B": 2.17, "Cr–B": 2.19}, "neighbours": {"Cr": "4 B at 2.19 Å, 3 Cr (2 at 2.41 and 1 at 2.42 Å) and 8 Fe (2 at 2.70, 2 at 2.71 and 4 at 2.72 Å)", "Fe": "4 B at 2.17 Å, 3 Fe (2 at 2.41 and 1 at 2.49 Å) and 8 Cr (2 at 2.70, 2 at 2.71 and 4 at 2.72 Å)", "B": "2 B at 2.10 Å, 4 Fe at 2.17 Å and 4 Cr at 2.19 Å"}, "lowest_mixture_of_other_formulas": [{"formula": "CrB", "space_group": "I4_1/amd", "share_of_atoms": 0.667, "formation_energy_eV_per_atom": -0.424, "structure_is_from": "the Materials Project"}, {"formula": "Fe", "share_of_atoms": 0.333}], "energy_above_that_mixture_meV_per_atom": 118}, "notes_on_the_results": {"notes": ["Another structure of this formula, one from OQMD in space group Ima2, lies 3 meV per atom below the crystal, which counts as a tie, and has nearly the same volume.", "The magnetic order is undecided, since the lowest states are too close to rank with confidence."]}, "run_times": {"relaxation_and_ground_state": ["The learned potential PET-OMat, first guess at the structure, which DFT may not use (6 atoms): 8 s on 4 vCPUs (Intel Xeon).", "r²SCAN single point, 23 runs: from 7 s (6 atoms, 192 k-points, spin-polarised) to 26 s (6 atoms, 9×9×9 k-mesh, spin-polarised, light settings) on 4 vCPUs (AMD EPYC), summing to 5.6 min.", "r²SCAN single point, 12 runs (spin-polarised): from 6 s (12 atoms, 336 k-points, light settings) to 37 s (24 atoms, 432 k-points) on 16 vCPUs, summing to 3.0 min.", "r²SCAN relaxation, 9 runs (spin-polarised): from 10 s (6 atoms, 9×9×9 k-mesh, 6 steps) to 58 s (12 atoms, 375 k-points, 12 steps) on 16 vCPUs, summing to 3.4 min.", "r²SCAN single point with band energies (24 atoms, 432 k-points, bands at 187 k-points, spin-polarised): 57 s on 16 vCPUs (AMD EPYC).", "Together these used 2.3 vCPU-hours."]}}